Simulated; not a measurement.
{"property": "core-level binding energies and their shifts (XPS)", "surface": "Si(110), with one H on each top Si atom", "species": "AcOH (acetic acid), after a reaction on the surface. It has become C2H5O2 (with H from the slab, bonded to the surface's Si). Within the slab 1 Si–H bond opened.", "structure_from": "r²SCAN+rVV10 in our DFT code relaxed it, after a search with a learned potential. That search was for the whole adsorbate and met this product on the way, so other products may lie lower, and the barrier to it wasn't calculated. In that functional it lies at -1.05 eV from the clean slab and the free adsorbate.", "series": ["Core levels of the products of the adsorption of AcOH on H-ended Si, changing the face"], "slab": "The slab was cut from the bulk crystal, with 5 atomic layers and an H-capped back. The lowest layer and its H are held. Here its cell has 60 Si, 28 H, 2 C and 2 O in all, on 1.25 nm², which makes 0.80 of the added species per nm².", "definition": "A binding energy is the energy that takes one electron out of that atom's core shell, with the other electrons relaxed and the nuclei held, as in the main line of an X-ray photoelectron spectrum (XPS). It counts from the clean face's vacuum level, with the substrate's own lines held where they are on the clean face, as spectra are aligned in practice. A measured spectrum counts from the sample's Fermi level, and so lies several eV lower, so it's the distances between the lines here, the substrate's included, that compare with one. A shift is this line less the other, so that a positive one is a higher binding energy. Its initial-state part is the change in the depth of the shell's Kohn–Sham level without a hole, and its final-state part is the rest, which is negative where the hole is better screened. Satellites, multiplets and vibrations are left out.", "method": "Plane-wave PAW DFT in VASP 6.6.1, in r²SCAN, HSE06 and PBEsol, all on that one structure, with a cutoff of 450 eV, real-space projectors, Gaussian smearing of 0.05 eV, a shifted 2×2 mesh, and the Coulomb kernel cut off across the vacuum. The PAW files are Si_GW, H, C and O. Each energy is the difference of two self-consistent total energies, with and without the hole (ΔSCF). The hole is spherical and has no spin, and the rest of the core is frozen. The runs have no spin. The electron leaves the slab. Our own classical correction turns the thin slab, with a hole in every cell, into a thick solid with one hole. It treats the hole as a charge in a layered dielectric (after Komsa and Pasquarello, Phys. Rev. Lett. 110, 095505, 2013), whose permittivity is the slab's own answer to a field in r²SCAN. With a hole the bands' fillings are held, with few or no empty bands, so VASP's warnings of too few bands and of their order are expected. The energy is minimised until a step gains under 3 meV, or for at most 16 steps (twice, if those still gain over 30), in PBEsol from the ground state's orbitals, and then in each other functional from the last one's. That aims at the state which grows out of the ground state, though where the hole pulls an empty level down, electrons can drift into it. HSE06 took one point of that mesh, plus r²SCAN's change from there to the whole mesh. Charges are Bader's, from critic2, and count the hole's own. They're only a rough guide to a shift, since a hole makes its atom's basin swell, and the border between two atoms of one element moves easily. So a species' gain of Bader electrons overstates what the hole draws from the slab, most of all where its atom is bonded to the surface. A bond here is a distance within about 0.4 Å of the sum of two covalent radii.", "scale": "The calculation gives only differences, so each functional is made to match one measured line of each element, which no shift depends on: O 1s at 539.9 eV in H2O gas (as given by Ozaki et al., 2016); C 1s at 290.84 eV in CH4 gas (as given by Wang and Chong, 2025); Si 2p3/2 at 107.1 eV in SiH4 gas (our estimate from the 107.3 eV that Ozaki et al., 2016 give for Si 2p, which we take for the doublet's centre).", "known_errors": "Our lab check was on bare and ended faces of Si, Ge, diamond and SiC, small organic molecules on Si and Ge, and bare III–V faces. r²SCAN missed 31 measured shifts between two lines of one element in one sample by 0.12 eV on average, or 25% of their mean size (HSE06 by 0.12 eV and PBEsol by 0.14 eV), and by 0.6 at most, and had the right sign in 24 of the 25 of 0.2 eV or more. It missed 6 distances between lines of unlike elements by 0.17 eV on average, or 0.06% (HSE06 by 0.16 eV and PBEsol by 0.24 eV), and by 0.3 at most. In a change of those from one species or surface to another it missed by 0.23 eV, or 25% of the changes' mean size. That met our own marks. On the molecules by which we chose the PAW files, r²SCAN's shifts differed on average from those of all-electron PySCF, whose whole core relaxes, by 0.03 eV for O (2%; 8 molecules; 0.05 eV in the final-state part alone), 0.05 eV for C (1%; 10 molecules; 0.03 eV in the final-state part alone) and 0.18 eV for Si (7%; 6 molecules; 0.11 eV in the final-state part alone). In tests on a few insulators and semiconductors, a line moved by 0.03 eV on average and 0.16 at most with the holes twice as far apart, at the same coverage (21 holes, in PBEsol); by 0.03 eV on average and 0.10 at most with a thicker slab (9 holes, in PBEsol); by 0.01 eV on average and 0.08 at most with a finer k-mesh (15 holes, in PBEsol); by 0.03 eV on average and 0.13 at most with a cutoff of 600 eV and exact projectors (9 holes, in r²SCAN). No shift of a surface species from a free molecule was checked against measurements, and such a one also has the error of the face's vacuum level. The lines are for this coverage, and include the field of the species in the other cells. In three PBEsol tests outside metals, a quarter of the coverage moved a line by 0.14 to 0.37 eV, or 14 to 27% of the species' change to the vacuum level. A line also depends on its structure: bonds 0.02 Å shorter moved one molecule's Hf 4f by 0.22 eV.", "substrate": {"about": "Its own lines are of a hole on one atom near the clean slab's middle, which is only 4 Å under its outermost atoms, moved by their initial-state shifts to the mean of that element's atoms there.", "binding_energy_eV": {"Si 2p3/2": {"r²SCAN": 103.88, "HSE06": 103.96, "PBEsol": 104.03}}, "electronic_permittivity_in_the_slab's_middle_in_r²SCAN": 10.4, "change_of_the_vacuum_level_from_the_clean_face's_in_r²SCAN_eV": -0.19}, "lines": [{"line": "O 1s", "atom": "O1", "which_is": "O in C2H5O2, bonded to C, and to Si of the surface", "atoms_like_it_with_itself": 1, "bond_lengths_ang": {"C": [1.42], "surface Si": [1.67]}, "height_over_the_clean_face's_outermost_heavy_atom_ang": 1.2, "binding_energy_eV": {"r²SCAN": 536.3, "HSE06": 536.24, "PBEsol": 536.35}, "shifts": [{"from": "free AcOH's O bonded to C", "eV": {"HSE06": -1.95, "PBEsol": -1.91}, "initial-state_part_in_r²SCAN_eV": 0.64, "final-state_part_in_r²SCAN_eV": -2.53}], "in_r²SCAN": {"bader_charge_without_and_with_the_hole_e": [-1.39, -0.82], "species'_gain_of_bader_electrons_with_the_hole": 0.21, "correction_for_the_hole's_images_already_included_eV": 2.54}}, {"line": "C 1s", "atom": "C2", "which_is": "C in C2H5O2, bonded to H, 2 O and C", "atoms_like_it_with_itself": 1, "bond_lengths_ang": {"H": [1.1], "O": [1.41, 1.42], "C": [1.51]}, "height_over_the_clean_face's_outermost_heavy_atom_ang": 2.6, "binding_energy_eV": {"r²SCAN": 292.61, "HSE06": 292.67, "PBEsol": 292.54}, "shifts": [{"from": "free AcOH's C bonded to 2 O and C", "eV": {"r²SCAN": -2.64, "HSE06": -2.81, "PBEsol": -2.62}, "initial-state_part_in_r²SCAN_eV": -0.45, "final-state_part_in_r²SCAN_eV": -2.19}], "in_r²SCAN": {"bader_charge_without_and_with_the_hole_e": [1.04, -0.06], "species'_gain_of_bader_electrons_with_the_hole": 0.17, "correction_for_the_hole's_images_already_included_eV": 2.78}}, {"line": "O 1s", "atom": "O3", "which_is": "O in C2H5O2, bonded to H and C", "atoms_like_it_with_itself": 1, "bond_lengths_ang": {"H": [0.97], "C": [1.41]}, "height_over_the_clean_face's_outermost_heavy_atom_ang": 2.8, "binding_energy_eV": {"r²SCAN": 537.6, "HSE06": 537.57, "PBEsol": 537.59}, "shifts": [{"from": "free AcOH's O bonded to H and C", "eV": {"r²SCAN": -2.54, "HSE06": -2.57, "PBEsol": -2.55}, "initial-state_part_in_r²SCAN_eV": -0.76, "final-state_part_in_r²SCAN_eV": -1.78}], "in_r²SCAN": {"bader_charge_without_and_with_the_hole_e": [-1.2, -0.73], "species'_gain_of_bader_electrons_with_the_hole": 0.14, "correction_for_the_hole's_images_already_included_eV": 2.78}}, {"line": "C 1s", "atom": "C4", "which_is": "C in C2H5O2, bonded to 3 H and C", "atoms_like_it_with_itself": 1, "bond_lengths_ang": {"H": [1.09, 1.09, 1.09], "C": [1.51]}, "height_over_the_clean_face's_outermost_heavy_atom_ang": 3.5, "binding_energy_eV": {"r²SCAN": 289.8, "HSE06": 289.78, "PBEsol": 289.77}, "shifts": [{"from": "free AcOH's C bonded to 3 H and C", "eV": {"r²SCAN": -1.78, "HSE06": -1.83, "PBEsol": -1.79}, "initial-state_part_in_r²SCAN_eV": -0.28, "final-state_part_in_r²SCAN_eV": -1.5}], "in_r²SCAN": {"bader_charge_without_and_with_the_hole_e": [-0.02, -1.13], "species'_gain_of_bader_electrons_with_the_hole": 0.12, "correction_for_the_hole's_images_already_included_eV": 2.99}}, {"line": "Si 2p3/2", "atom": "Si5", "which_is": "surface Si bonded to 3 Si, and to O of the species", "atoms_like_it_with_itself": 1, "bond_lengths_ang": {"Si": [2.34, 2.35, 2.35], "species O": [1.67]}, "height_over_the_clean_face's_outermost_heavy_atom_ang": 0.0, "binding_energy_eV": {"r²SCAN": 104.69, "HSE06": 104.75, "PBEsol": 104.74}, "shifts": [{"from": "the substrate's own line", "eV": {"r²SCAN": 0.8, "HSE06": 0.79, "PBEsol": 0.72}, "initial-state_part_in_r²SCAN_eV": 0.39, "final-state_part_in_r²SCAN_eV": 0.41}], "in_r²SCAN": {"bader_charge_without_and_with_the_hole_e": [0.81, -0.36], "correction_for_the_hole's_images_already_included_eV": 2.29}}], "agreement_of_the_functionals": {"shifts_whose_sign_they_agree_on": 5, "shifts_whose_sign_they_disagree_on": 0, "their_mean_span": "0.08 eV, or 4% of the shifts' mean size"}, "clean_face's_top_atoms'_binding_energies_in_r²SCAN_eV": ["Si bonded to H and 3 Si, 0.0 Å deep: 104.13", "Si bonded to 4 Si, 1.9 Å deep: 103.92"], "structure": {"about": "In Å, with z along the outward normal. The atoms with lines are numbered, and the rest of the species and the slab's nearest atoms follow.", "cell_ang": [[11.531, 0.0, 0.0], [0.0, 10.872, 0.0], [0.0, 0.0, 24.0]], "atoms": ["O1 0.00 0.00 0.00", "C2 -0.23 -0.37 1.35", "O3 -1.58 -0.73 1.54", "C4 0.19 0.78 2.23", "Si5 -0.07 -1.09 -1.26", "H 0.33 -1.28 1.59", "H -0.37 1.68 1.95", "H 1.25 0.99 2.09", "H 0.00 0.55 3.27", "H -2.11 0.06 1.38", "Si -0.08 0.26 -3.18", "Si 1.84 -2.46 -1.26", "Si -1.99 -2.44 -1.22", "H -3.97 -0.22 -0.05", "H 1.89 2.13 -0.03", "H -2.05 2.13 -0.03", "H 1.85 -3.34 -0.05", "H -2.00 -3.35 -0.04", "Si -3.93 -1.11 -1.25", "H 3.76 -0.24 -0.03"]}, "run_times": ["the ground state of a slab in VASP, in PBEsol and then r²SCAN, with its answer to a field (92 atoms): 631 s on 16 vCPUs (AMD EPYC).", "the ground state of a slab in VASP, in PBEsol and then r²SCAN and then HSE06 (92 atoms): 559 s on 16 vCPUs (Intel Xeon).", "a core hole of a slab in VASP, in PBEsol and then r²SCAN, 5 runs (92 atoms): 200 to 338 s each on 16 vCPUs (AMD EPYC, Intel Xeon).", "a core hole of a slab in VASP, in PBEsol and then r²SCAN and then HSE06, 5 runs (92 atoms): 326 to 739 s each on 16 vCPUs (AMD EPYC, Intel Xeon)."]}